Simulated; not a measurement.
{"formula": "Tl3SeBr", "space_group": "C2/m", "property": "effective masses", "method": {"name": "r²SCAN+rVV10 without spin–orbit coupling or phonons, as the bare bands' conductivity masses, averaged over each edge's carriers at 300 K", "program": "The DFT code and BoltzTraP2 26.3.1", "known_error": "In our tests against HSE06 with spin–orbit coupling, r²SCAN's mean masses were 8% off for the electrons of 12 semiconductors and 13% off for the holes of nine, which were mostly too light."}, "notes": ["A carrier's mass is the harmonic mean over directions.", "The distance to the next band is the least at one k-point, among the states within 0.1 eV of the edge.", "Spin–orbit coupling on its heavy atoms can change the masses markedly.", "Coordinates of k are in the reciprocal axes of the conventional cell.", "The remaining notes are on the crystal's structure and ground state.", "Without spin–orbit coupling, a narrow gap in r²SCAN+rVV10 of a compound of Sb, Te, Hg or Tl can be too wide as well as too narrow.", "With spin–orbit coupling a gap in r²SCAN+rVV10 is usually too narrow, so it needn't be nearer the real one than the gap without."], "caution": "The crystal's structure or ground state is in some doubt; see the notes after the results.", "values": {"electron_mass_mₑ": 0.45, "electron_masses_by_direction_mₑ": {"along b": 0.37, "at 3° from c": 0.4, "at 3° from the normal to the bc plane": 0.68}, "electron_density_of_states_mass_mₑ": 1.5, "effective_density_of_conduction_states_at_300_K_per_cm3": 4.4e+19, "conduction_bottom_at": "near k = (0.63, 0.47, −0.47)", "distance_to_the_next_conduction_band_eV": 0.43, "hole_mass_mₑ": 0.38, "hole_masses_by_direction_mₑ": {"at 3° from the normal to the bc plane": 0.31, "along b": 0.32, "at 3° from c": 0.64}, "hole_density_of_states_mass_mₑ": 0.59, "effective_density_of_valence_states_at_300_K_per_cm3": 1.1e+19, "valence_top_at": "near k = (0.29, 0, 0.33)", "distance_to_the_next_valence_band_eV": 0.55}, "structure": {"cell": {"a": 12.22, "b": 4.32, "c": 12.787, "beta": 104.49}, "sites": [["Tl", "4i", 0.1008, 0, 0.1902], ["Tl", "4i", 0.1248, 0, 0.6025], ["Tl", "4i", 0.3905, 0, 0.0708], ["Se", "4i", 0.2285, 0, 0.8444], ["Br", "4i", 0.4155, 0, 0.6185]], "relaxed_in": "r²SCAN+rVV10", "starting_structure": "a calculated one from the Alexandria database"}, "ground_state": {"method": "r²SCAN+rVV10", "program": "dft", "energy_above_hull_meV_per_atom": 64, "magnetic_order": "none"}, "notes_on_the_results": {"notes": ["The remaining notes are on the crystal's structure and ground state.", "The crystal's strongest bonds, judged by their lengths, formed layers before its relaxation, and now form a three-dimensional network."]}, "run_times": {"this_property": ["r²SCAN+rVV10 single point with band energies, 6 runs (10 atoms, 80 k-points): from 7 s (bands at 256 k-points) to 25 s (bands at 320 k-points) on 16 vCPUs, summing to 81 s.", "r²SCAN+rVV10 single point with band energies (10 atoms, 80 k-points, bands at 2 k-points): 23 s on 4 vCPUs (Intel Xeon).", "BoltzTraP2, band interpolation and Boltzmann transport (10 atoms, 3 bands, 731 irreducible k-points): 39 s on 4 vCPUs (AMD EPYC).", "Together these used 26 vCPU-minutes."]}}